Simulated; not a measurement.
{"formula": "Cd4As2I3", "space_group": "Pa-3", "property": "relaxed structure and ground state", "method": {"name": "BLYP", "program": "dft", "in_general": "The crystal is relaxed with density functional theory in a plane-wave PAW code, using BLYP, a GGA functional, with spin. DFT starts from a learned potential's guess (PET-MAD or PET-OMat) where that lies near the starting structure, and from the starting structure too where the guess goes far. A few collinear magnetic orders are tried wherever a moment survives, and the relaxation keeps the starting symmetry unless such an order lowers it. All this is at 0 K, for perfectly ordered crystals, without zero-point energy, spin–orbit coupling, a Hubbard U or long-range dispersion forces.", "caveats": ["Spin–orbit coupling, which is left out, may narrow this gap. In our tests on 207 iodides, pooled over methods from PBE and r²SCAN to hybrids and G₀W₀, it took 0.2 eV off the gap in the median, and up to 0.5."]}, "structure": {"cell": {"a": 13.696}, "sites": [["Cd", "8c", 0.2249, 0.2249, 0.2249], ["Cd", "24d", -0.0001, 0.2441, 0.5406], ["As", "8c", 0.1138, 0.1138, 0.1138], ["As", "8c", 0.4468, 0.4468, 0.4468], ["I", "24d", 0.0645, 0.7312, 0.6806]], "relaxed_in": "BLYP", "starting_structure": "a measured one from the Crystallography Open Database", "before_relaxation": {"space_group": "Pa-3", "cell": {"a": 12.993}, "sites": [["Cd", "8c", 0.2176, 0.2176, 0.2176], ["Cd", "24d", 0.0048, 0.2417, 0.5341], ["As", "8c", 0.1033, 0.1033, 0.1033], ["As", "8c", 0.4467, 0.4467, 0.4467], ["I", "24d", 0.0631, 0.7433, 0.6862]]}}, "values": {"volume_Å3_per_atom": 35.68, "density_g_per_cm3": 5.07, "formation_energy_eV_per_atom": -0.4, "band_gap_eV": 0.83, "least_direct_gap_eV": 0.83, "magnetic_order": "none"}, "measured": ["Measured at an unlisted temperature: a = 12.993 Å (Gallay et al., Acta Crystallographica B, 1975; COD 1001624). The relaxed volume is 17.1% larger. In the measured cell, the relaxed fractional coordinates put every atom within 0.24 Å of its measured place."], "notes_on_the_results": {"notes": ["Relaxed Cd₄As₂I₃: space group Pa-3, 72 atoms in the primitive cell, 35.68 Å³ per atom, 5.07 g/cm³", "Neighbours: Cd1 has 1 As at 2.64 Å and 3 I at 3.01 Å [CdAsI₃, with angles of 92 and 124°]. Cd2 has 2 As at 2.69 and 2.72 Å (146° apart) and 2 I at 3.17 and 3.34 Å [CdAs₂I₂, with angles of 78 to 146°; 1 more I at 3.92 Å]. As1 has 4 Cd (1 at 2.64 and 3 at 2.69 Å). As2 has 1 As at 2.52 Å and 3 Cd at 2.72 Å. I has 3 Cd (1 at 3.01, 1 at 3.17 and 1 at 3.34 Å).", "Formation energy: −0.400 eV per atom, from hcp Cd (space group P6_3/mmc), grey As (space group R-3m) and solid I₂ (space group Cmce).", "Magnetism: no moments survive from a start with parallel spins.", "Band gap (BLYP): 0.83 eV, direct, at Γ. Spin–orbit coupling, which is left out, may narrow this gap. In our tests on 207 iodides, pooled over methods from PBE and r²SCAN to hybrids and G₀W₀, it took 0.2 eV off the gap in the median, and up to 0.5."]}, "run_times": {"this_calculation": ["The learned potential PET-MAD, first guess at the structure, which DFT may not use (72 atoms): 12 s on 4 vCPUs (Intel Xeon).", "BLYP single point, 2 runs (72 atoms): 26 s (4 k-points, spin-polarised) and 44 s (16 k-points) on 16 vCPUs.", "BLYP relaxation, 3 runs (72 atoms): from 31 s (3×3×3 k-mesh, 2 steps) to 53 s (3×3×3 k-mesh, 4 steps) on 16 vCPUs, summing to 2.3 min.", "BLYP single point with band energies, 2 runs (72 atoms, 3×3×3 k-mesh): 30 s (bands at 2 k-points) and 2.1 min (bands at 18 k-points) on 16 vCPUs.", "Together these used 98 vCPU-minutes."]}}